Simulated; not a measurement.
{"material": "amorphous SiO₂/largely crystalline HfO₂ with an oxide layer of 75% Ba and 25% Ga", "family": "dipole layers between amorphous silica and largely crystalline hafnia", "design": {"dopant": "Ba", "codopant": "Ga", "share": 25}, "added_cations_1e14_per_cm2": {"Ba": 5.44, "Ga": 1.81}, "method": "Learned potentials made this structure. NEP89 quenched the two films, and PET-MAD relaxed them, and then, with every mass set to 25 u, melted the middle of the stack at 5000 K, held it at 3200 K for 4.5 ps, cooled it to 1400 K in 9 ps and then to 100 K, and relaxed it. r²SCAN at 500 eV (PAW, Γ point, dipole correction) then relaxed it for up to 12 steps, towards 0.12 eV/Å. Atoms tagged 0 stayed where the potentials put them, and those tagged 2 moved as one body. The undoped stacks' and crystalline oxides' values were calculated beforehand in the DFT code, with the same PAW files. A threshold shift is the vacuum step of a blank, which is the same stack with a layer of HfO₂, less this stack's.", "check_against_measurements": "This method missed its check: for six elements, differences between mean shifts were 0.32 V off, where 0.25 was allowed and predicting no change gives 0.44. That supports a large change's direction, and not its size. The other quantities are unchecked. No measured shift was compared for Ba. No measured shift was compared for Ga.", "limits": "There is no silicon channel, gate metal or fixed charge, and the layer was put at the interface by hand. The potentials have no explicit long-range electrostatics. PET-MAD's energies favour large dipoles more than r²SCAN's do, so it probably exaggerates differences between layers. The slab's free faces can set its gap. The melt's height is fixed by an assumed volume for each oxide, which the added thickness mostly repeats.", "note": "This is one small glass. Its step scatters from glass to glass by 0.6 to 1.2 V, depending on the layer, so only the mean of many is a prediction. A state's shares are as the DFT code divides it among the atoms, and another division would give other shares.", "zero_of_the_shifts": "The blank only adds HfO₂ to HfO₂, which should shift nothing, yet its vacuum step lies 0.26 ± 0.05 V from that of the stack with no layer, for an unknown cause. So the zero of these shifts is unsure by about that much, and those from the blank were mostly more negative than the measured ones.", "threshold_shift_of_all_cells_V": {"mean": -0.986, "standard_error": 0.088, "cells": 128, "mean_from_the_stack_with_no_layer": -0.721}, "r2SCAN": {"vacuum_step_hafnia_less_silica_eV": -1.591, "slab_gap_eV": 3.658, "highest_filled_state_shares": {"O": 0.94, "Si": 0.01, "Hf": 0.03, "Ba": 0.01, "Ga": 0.01}, "lowest_empty_state_shares": {"O": 0.39, "Si": 0.0, "Hf": 0.6, "Ba": 0.0, "Ga": 0.0}, "threshold_shift_V": 0.361, "largest_force_left_eV_per_angstrom": 0.075, "dopants": {"Ba": {"effective_coordination_number": 4.81, "oxygen_bond_angstrom": 2.714, "share_of_its_oxygens_on_Si": 0.45, "share_of_its_oxygens_on_Hf": 0.59}, "Ga": {"effective_coordination_number": 3.97, "oxygen_bond_angstrom": 1.869, "share_of_its_oxygens_on_Si": 0.25, "share_of_its_oxygens_on_Hf": 0.62}}, "Si_O_Si_bridges": 43, "oxygens_on_one_Si": 10, "O_O_bonds": 0}, "structure_from_the_learned_potentials": {"cell_angstrom": [10.5, 10.5, 30.0], "elements": "O Si O O Si Si O O O O O Si O Si O Si O O Si O O O O Si Si O Si O Si O Si O O O Si Si O O Si O O O Si O Si O Si Si Si O O O Si Si O O O Si O O O O O O O Si O O O O O O O O O Hf Hf O O O O O O O O Hf O O O O O O O Hf O O O O O O Hf Hf O O O O Hf O Hf Hf O O O Hf Hf O O O O Hf O O O Hf O Hf O O O Hf Hf Hf O Hf O Hf O Hf Hf Hf Hf O O Hf O O Ba Ga Ba O O Ga O O Ba Ba Ba O O Ba O", "tags": "10000011001001100010110110111100101010111001000100110000111000100000101021221112222212211222121221111221111112211112122111212222222222111122111111111111111111111", "positions_angstrom": [[8.264, 9.527, 9.87], [5.124, 1.172, 6.473], [5.323, 3.706, 8.811], [8.865, 1.651, 6.176], [7.66, 2.62, 6.695], [10.136, 1.412, 7.146], [7.069, 5.799, 14.872], [4.03, 0.386, 10.563], [8.237, 4.099, 6.443], [4.528, 6.225, 8.817], [1.136, 0.71, 12.871], [8.641, 9.618, 8.303], [7.549, 8.554, 5.452], [4.059, 2.832, 13.283], [2.865, 3.094, 12.238], [0.167, 6.698, 8.837], [8.772, 8.165, 7.601], [3.753, 8.69, 9.278], [2.979, 10.053, 9.658], [9.89, 0.076, 8.025], [7.437, 2.781, 14.764], [4.747, 1.343, 12.855], [0.75, 8.021, 8.041], [9.674, 7.846, 11.665], [0.574, 0.13, 11.503], [2.434, 0.303, 8.337], [7.136, 8.868, 10.823], [10.129, 9.347, 11.942], [2.184, 4.084, 11.168], [3.395, 4.539, 10.238], [5.025, 7.752, 8.862], [9.002, 6.321, 5.633], [6.149, 1.847, 10.566], [10.246, 2.674, 8.175], [7.702, 1.565, 15.853], [6.013, 2.256, 9.008], [8.119, 2.334, 17.272], [3.163, 4.462, 7.414], [10.24, 2.668, 9.866], [9.1, 3.516, 10.539], [8.746, 0.544, 15.226], [3.552, 1.296, 6.093], [1.809, 5.321, 7.112], [3.295, 2.803, 14.701], [9.44, 5.14, 6.661], [1.423, 5.681, 8.665], [2.34, 0.419, 6.727], [0.894, 5.877, 13.318], [8.935, 7.883, 5.992], [7.305, 10.165, 7.579], [1.757, 9.792, 10.684], [0.178, 4.625, 14.01], [4.047, 4.688, 8.806], [1.264, 8.144, 6.492], [5.156, 1.198, 8.111], [0.493, 4.634, 6.391], [6.155, 7.912, 10.0], [5.311, 0.774, 11.445], [10.296, 1.13, 10.504], [9.471, 5.82, 8.139], [0.996, 1.225, 6.321], [10.416, 8.448, 5.588], [10.058, 6.841, 12.863], [2.024, 6.709, 6.245], [6.22, 2.295, 5.983], [6.49, 9.203, 6.53], [7.465, 2.416, 8.299], [5.609, 8.139, 7.386], [10.163, 7.187, 10.278], [2.268, 9.375, 6.205], [1.216, 3.232, 10.235], [5.518, 10.246, 5.796], [4.499, 4.993, 24.499], [1.938, 6.855, 14.05], [6.983, 10.242, 22.731], [8.458, 3.242, 24.118], [10.061, 6.677, 20.363], [5.736, 8.559, 20.897], [3.297, 5.141, 19.865], [1.733, 3.239, 22.732], [4.501, 8.491, 24.495], [6.98, 3.243, 22.735], [9.706, 3.25, 22.531], [4.501, 1.492, 24.496], [1.012, 6.693, 18.866], [5.868, 4.993, 23.025], [4.458, 10.244, 22.538], [2.63, 4.45, 17.267], [1.775, 1.924, 17.156], [1.733, 6.738, 22.734], [2.059, 1.487, 24.546], [9.753, 1.494, 24.484], [7.768, 2.794, 19.807], [0.62, 4.989, 23.017], [3.274, 8.215, 20.267], [7.313, 8.493, 24.546], [2.058, 4.986, 24.547], [2.698, 0.029, 19.46], [5.433, 10.16, 18.772], [4.938, 8.753, 14.983], [1.342, 1.559, 18.992], [0.623, 8.488, 23.015], [4.455, 6.744, 22.54], [5.79, 6.855, 18.883], [6.802, 8.612, 17.112], [10.443, 1.463, 20.682], [4.885, 9.721, 16.691], [5.079, 2.724, 18.494], [6.884, 8.587, 19.045], [0.623, 1.488, 23.014], [7.314, 1.491, 24.545], [0.339, 10.105, 18.715], [6.28, 9.956, 11.694], [3.669, 2.721, 16.706], [4.429, 3.299, 20.357], [2.059, 8.49, 24.546], [0.379, 3.493, 18.893], [6.982, 6.742, 22.736], [1.736, 10.239, 22.729], [6.792, 1.51, 18.638], [8.7, 8.128, 19.801], [3.181, 8.566, 17.372], [9.752, 4.994, 24.491], [9.513, 3.51, 20.376], [9.753, 8.49, 24.486], [8.459, 6.74, 24.119], [4.453, 3.247, 22.54], [9.706, 6.743, 22.53], [7.311, 4.992, 24.549], [3.204, 3.238, 24.124], [8.459, 10.24, 24.116], [5.87, 1.491, 23.024], [9.709, 10.242, 22.53], [3.206, 10.238, 24.122], [0.509, 8.543, 20.877], [4.35, 10.133, 20.468], [2.67, 2.55, 20.073], [4.568, 6.608, 20.401], [3.205, 6.738, 24.124], [5.871, 8.492, 23.024], [1.906, 8.66, 18.877], [8.772, 5.314, 19.747], [0.498, 4.98, 20.99], [9.641, 10.04, 20.325], [5.633, 4.925, 20.941], [5.25, 3.924, 13.234], [7.546, 8.418, 14.714], [1.745, 4.848, 18.819], [3.723, 6.321, 15.855], [8.011, 7.888, 11.803], [6.394, 0.815, 16.56], [6.223, 4.2, 14.792], [3.806, 0.723, 16.207], [1.515, 5.373, 11.87], [0.432, 2.232, 14.909], [7.211, 4.922, 17.741], [8.317, 4.557, 12.547], [5.389, 1.438, 20.841], [7.882, 10.492, 19.485], [2.831, 9.449, 13.742], [5.142, 4.103, 16.242]]}, "structure_after_r2SCAN": {"cell_angstrom": [10.5, 10.5, 30.0], "elements": "O Si O O Si Si O O O O O Si O Si O Si O O Si O O O O Si Si O Si O Si O Si O O O Si Si O O Si O O O Si O Si O Si Si Si O O O Si Si O O O Si O O O O O O O Si O O O O O O O O O Hf Hf O O O O O O O O Hf O O O O O O O Hf O O O O O O Hf Hf O O O O Hf O Hf Hf O O O Hf Hf O O O O Hf O O O Hf O Hf O O O Hf Hf Hf O Hf O Hf O Hf Hf Hf Hf O O Hf O O Ba Ga Ba O O Ga O O Ba Ba Ba O O Ba O", "tags": "10000011001001100010110110111100101010111001000100110000111000100000101021221112222212211222121221111221111112211112122111212222222222111122111111111111111111111", "positions_angstrom": [[8.289, 9.505, 9.872], [5.124, 1.172, 6.473], [5.323, 3.706, 8.811], [8.865, 1.651, 6.176], [7.66, 2.62, 6.695], [10.136, 1.412, 7.146], [7.306, 5.246, 14.962], [4.032, 0.403, 10.52], [8.237, 4.099, 6.443], [4.528, 6.225, 8.817], [1.215, 0.612, 12.898], [8.641, 9.618, 8.303], [7.549, 8.554, 5.452], [4.045, 2.654, 13.319], [2.887, 3.063, 12.287], [0.167, 6.698, 8.837], [8.772, 8.165, 7.601], [3.753, 8.69, 9.278], [2.975, 10.045, 9.652], [9.89, 0.076, 8.025], [7.464, 2.207, 14.684], [4.759, 1.221, 12.836], [0.75, 8.021, 8.041], [9.692, 7.784, 11.689], [0.618, 0.058, 11.533], [2.434, 0.303, 8.337], [7.166, 8.83, 10.815], [10.167, 9.274, 11.965], [2.21, 4.02, 11.178], [3.407, 4.514, 10.246], [5.025, 7.752, 8.862], [9.002, 6.321, 5.633], [6.157, 1.829, 10.562], [10.246, 2.674, 8.175], [7.852, 1.032, 15.782], [6.013, 2.256, 9.008], [8.24, 1.835, 17.19], [3.163, 4.462, 7.414], [10.285, 2.602, 9.871], [9.144, 3.455, 10.524], [8.976, 0.094, 15.17], [3.552, 1.296, 6.093], [1.809, 5.321, 7.112], [3.297, 2.435, 14.731], [9.44, 5.14, 6.661], [1.423, 5.681, 8.665], [2.34, 0.419, 6.727], [0.89, 5.769, 13.338], [8.935, 7.883, 5.992], [7.305, 10.165, 7.579], [1.767, 9.742, 10.665], [0.193, 4.499, 14.023], [4.047, 4.688, 8.806], [1.264, 8.144, 6.492], [5.156, 1.198, 8.111], [0.493, 4.634, 6.391], [6.177, 7.892, 9.979], [5.322, 0.724, 11.406], [10.334, 1.075, 10.542], [9.471, 5.82, 8.139], [0.996, 1.225, 6.321], [10.416, 8.448, 5.588], [10.054, 6.749, 12.879], [2.024, 6.709, 6.245], [6.22, 2.295, 5.983], [6.49, 9.203, 6.53], [7.465, 2.416, 8.299], [5.609, 8.139, 7.386], [10.175, 7.153, 10.29], [2.268, 9.375, 6.205], [1.27, 3.15, 10.234], [5.518, 10.246, 5.796], [4.682, 4.356, 24.487], [1.938, 6.702, 14.109], [7.167, 9.605, 22.719], [8.642, 2.605, 24.106], [10.243, 6.054, 20.358], [5.929, 7.938, 20.888], [3.493, 4.522, 19.835], [1.917, 2.602, 22.72], [4.685, 7.854, 24.483], [7.164, 2.606, 22.723], [9.889, 2.614, 22.519], [4.685, 0.855, 24.484], [1.185, 6.082, 18.854], [6.052, 4.356, 23.014], [4.642, 9.607, 22.526], [2.737, 3.876, 17.238], [1.972, 1.287, 17.142], [1.917, 6.102, 22.722], [2.242, 0.85, 24.534], [9.937, 0.857, 24.472], [7.968, 2.166, 19.76], [0.804, 4.352, 23.005], [3.476, 7.586, 20.23], [7.496, 7.856, 24.534], [2.242, 4.35, 24.535], [2.861, -0.591, 19.504], [5.608, 9.558, 18.755], [5.071, 8.2, 14.97], [1.526, 0.935, 18.98], [0.807, 7.851, 23.003], [4.638, 6.107, 22.528], [5.985, 6.247, 18.885], [6.963, 8.009, 17.109], [10.637, 0.832, 20.67], [5.063, 9.147, 16.662], [5.247, 2.082, 18.472], [7.063, 7.992, 19.037], [0.807, 0.851, 23.002], [7.498, 0.854, 24.533], [0.513, 9.48, 18.697], [6.287, 9.918, 11.646], [3.823, 2.185, 16.702], [4.622, 2.665, 20.341], [2.242, 7.853, 24.534], [0.544, 2.864, 18.867], [7.166, 6.105, 22.724], [1.92, 9.602, 22.717], [6.99, 0.909, 18.581], [8.878, 7.51, 19.798], [3.342, 8.019, 17.352], [9.935, 4.357, 24.479], [9.694, 2.879, 20.37], [9.937, 7.853, 24.474], [8.643, 6.103, 24.107], [4.637, 2.61, 22.528], [9.89, 6.106, 22.518], [7.495, 4.355, 24.537], [3.388, 2.601, 24.112], [8.643, 9.603, 24.104], [6.054, 0.854, 23.012], [9.893, 9.606, 22.518], [3.389, 9.601, 24.11], [0.695, 7.918, 20.866], [4.54, 9.506, 20.456], [2.852, 1.952, 20.034], [4.762, 5.978, 20.387], [3.389, 6.101, 24.112], [6.055, 7.855, 23.012], [2.087, 8.052, 18.876], [8.952, 4.686, 19.782], [0.703, 4.354, 20.968], [9.821, 9.413, 20.302], [5.818, 4.291, 20.927], [5.22, 3.764, 13.379], [7.778, 7.917, 14.769], [1.914, 4.236, 18.832], [3.787, 5.794, 15.714], [8.026, 7.847, 11.807], [6.632, 0.17, 16.52], [6.368, 3.698, 14.842], [4.049, 0.198, 16.091], [1.494, 5.288, 11.874], [0.491, 2.046, 14.98], [7.413, 4.391, 17.735], [8.386, 4.367, 12.575], [5.571, 0.812, 20.838], [8.083, 9.885, 19.427], [2.927, 9.358, 13.922], [5.29, 3.574, 16.286]]}, "run_times": ["melt and quench of 2 cells with the learned potential PET-MAD, 64 runs (161 atoms): 2,061 to 5,702 s each on 4 vCPUs (AMD EPYC, Intel Xeon).", "r²SCAN relaxation, 128 runs (161 atoms): 118 to 1,322 s each on 16 vCPUs (AMD EPYC, Intel Xeon).", "HSE06 single point, 4 runs (161 atoms): 533 to 965 s each on 16 vCPUs (AMD EPYC, Intel Xeon)."]}